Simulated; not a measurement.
{"formula": "CuTe2", "space_group": "Pa-3", "property": "Bader charges", "method": {"name": "r²SCAN, with Bader's analysis of the density", "program": "our DFT code", "known_error": "In our tests on over 100 crystals, our DFT code's and VASP's mean charges of an element differed by 0.01 e in the median, and by about 0.3 e at most, in perchlorates, where our DFT code's match a calculation with all the electrons."}, "notes": ["A Bader charge is not an oxidation state: in a salt it's usually smaller, and in an alloy it also counts how the atoms share the space.", "Our own script averages the atoms' charges, and gives any maximum of the density on a bond between two like atoms of a non-metal or metalloid to those atoms.", "Electrons between the atoms, as in an electride, count as an atom's unless the density has a maximum there.", "The values leave out spin–orbit coupling.", "The remaining notes are on the crystal's structure and ground state.", "A real form can lie above another if it is made at high pressure or temperature. DFT can also misrank two forms, as r²SCAN puts rutile above anatase, and hcp Co above bcc."], "caution": "The crystal's structure or ground state is in some doubt; see the notes after the results.", "structure": {"cell": {"a": 6.638}, "sites": [["Cu", "4a", 0, 0, 0], ["Te", "8c", 0.3792, 0.3792, 0.3792]], "relaxed_in": "r²SCAN", "starting_structure": "a calculated one from the Materials Project"}, "values": {"mean_charges_e": {"Cu": 0.29, "Te": -0.15}, "mean_basin_volumes_Å3": {"Cu": 13.9, "Te": 29.6}}, "ground_state": {"method": "r²SCAN", "program": "our DFT code", "energy_above_hull_meV_per_atom": 56, "magnetic_order": "none"}, "notes_on_the_results": {"notes": ["The remaining notes are on the crystal's structure and ground state.", "Another structure of this formula, one built by analogy with a form of AuTe₂, in space group P2/c, lies 20 meV per atom below the crystal."]}, "run_times": {"this_property": ["Our DFT code, r²SCAN single point with Bader charges (12 atoms, 432 k-points): 34 s on 4 vCPUs (AMD EPYC)."]}}